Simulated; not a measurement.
{"material": "Pm-3m HoRh(100) on Fm-3m TaN(100)", "family": "joints between two conductors", "design": {"substrate": "TaN Fm-3m", "film": "HoRh", "fit": 1}, "method": "One abrupt interface between two stoichiometric slabs in vacuum, at 0 K, with the film strained to the substrate. Indices are on the axes of each space group's standard setting. Each crystal was relaxed beforehand in r²SCAN+rVV10 in VASP. The learned potential PET-MAD ranked its faces and endings, and with D3 chose the arrangement, and but for magnetic metals and some other magnets set the film's thinning and inner displacements and each slab's far face, which DFT holds as they are. r²SCAN+rVV10 in our DFT code (PAW, 480 eV, dipole correction) relaxed up to 6 Å on each side of the interface, and the same atoms of each slab alone, for up to three pairs of endings. The values are those of the pair with the highest work of separation less the cost of its two cuts, which is the potential's less what the bare slabs gain in DFT.", "check_against_measurements": {"summary": "The works were compared with published values for 30 pairs. The 6 pairs of solid elements, whose values rest on estimated surface energies, were 0.27 J/m² off (root mean square), but the 24 of a metal on a carbide, nitride or boride, mostly measured as liquid drops and then raised by 28% (the median by which the solid metals' calculated surface energies exceed their liquids' measured surface tensions), were 1.3 J/m² too high on average, and their differences hardly beat predicting none (1.15 against 1.26 J/m²). The work functions of 41 faces, nearly all of elements, were 0.31 eV off, and 0.11 eV too low on average. Works between other compounds, and the distance, are unchecked. About a fifth of the library was added after this comparison: most of its magnets, ordered alloys and semimetals, every crystal of over 24 atoms, and those with Pr, Nd or a noble gas.", "properties": {"work of separation": {"bar": "missed, with an error in a change of 1.18 J/m², against a bar of 0.45 and 1.44 for predicting no change", "least_change_taken_as_resolved": "1.45 J/m²"}, "contact potential": {"bar": "missed, with an error in a change of 0.41 eV, against a bar of 0.30 and 0.82 for predicting no change", "least_change_taken_as_resolved": "0.45 eV"}}}, "known_limit": "Where our DFT code holds a lanthanide's 4f shell in the core, it uses pslibrary's PAW files with an added f projector. That projector was set by agreement with VASP, so a repeat in VASP isn't wholly independent.", "warnings": ["The 4f electrons of Ho are held in the core, as for a trivalent atom, by pslibrary's PAW files with an added f projector that was set by agreement with VASP.", "Nothing tests how far the two crystals would react in time, or whether this interface could be grown. Other faces, endings or oxygen contents can give very different values."], "substrate": {"formula": "TaN", "space_group": "Fm-3m", "lattice_lengths_A": [4.389, 4.389, 4.389], "face": "(100)", "cells_in_the_ending": 1, "outer_planes_before_relaxing": "TaN, TaN at 2.2 Å", "on_the_relaxed_bare_face": "each element's outermost atom lies at a depth of 0.0 Å for N and 0.4 Å for Ta", "bare_work_function_eV": 3.16}, "film": {"formula": "HoRh", "space_group": "Pm-3m", "lattice_lengths_A": [3.374, 3.374, 3.374], "face": "(100)", "cells_in_the_ending": 1, "outer_planes_before_relaxing": "Rh, Ho at 1.7 Å", "on_the_relaxed_bare_face": "each element's outermost atom lies at a depth of 0.0 Å for Rh and 1.0 Å for Ho", "note": "The lattice lengths are the unstrained crystal's, and the bare levels the strained film's.", "bare_work_function_eV": 4.18}, "fit": "4 cells of HoRh(100) on 5 of TaN(100), with [001] along [01-3], in 48.1 Å² and 92 atoms; the film is strained by +2.8% and +2.8% in the plane and −2.5% along its normal", "values": {"work_of_separation_J_per_m2": 2.94, "shortest_distance_across_A": 2.13, "contact_potential_eV": 1.01}, "standard_errors": {}, "definitions": {"work_of_separation_J_per_m2": "The energy to part the interface into two relaxed slabs, with the film still strained.", "shortest_distance_across_A": "The shortest distance between an atom of the substrate and one of the film.", "contact_potential_eV": "The film's work function less the substrate's, on the bare faces that join."}, "search": ["the learned potential PET-MAD, with D3's dispersion, relaxed 32 placings of 2 pairs of endings, and has a work of separation of 2.62 J/m² for this one", "TaN ends, before relaxing and in one cell of its face, in TaN, TaN at 2.2 Å", "HoRh ends, before relaxing and in one cell of its face, in Rh, Ho at 1.7 Å", "the potential has no spin, and was given Y in place of Ho"], "other_endings": ["in the same DFT with HoRh ending in Ho, Rh at 1.7 Å, which ranks 0.70 J/m² behind: contact potential −0.03 eV and work of separation 2.35 J/m², with a bare work function of 3.14 eV for HoRh and Ho–N nearest across (its joined cell's furthest atom, of Ho, moved 0.61 Å)"], "bonding": "shortest distance across 2.13 Å (Rh–N, the film's atom first); contacts within 1.17 times their covalent radii and 0.7 Å of both atoms' shortest: Rh–N 8.3 per nm² at 2.13 Å, Ho–N 2.1 per nm² at 2.62 Å, Rh–Ta 8.3 per nm² at 2.66 Å", "structure": {"cell_A": [[3.103, 6.206, 0.0], [-6.206, 3.103, 0.0], [0.0, 0.0, 38.4]], "symbols": "Ta N Ta N Ta N Ta N Ta N Ta N Ta N Ta N Ta N Ta N Ta N Ta N Ta N Ta N Ta N Ta N Ta N Ta N Ta N Ta N Ta N Ta N Ta N Ta N Ta N Ta N Ta N Ta N Ta N Ta N Ho Rh Ho Rh Ho Rh Ho Rh Ho Rh Ho Rh Ho Rh Ho Rh Ho Rh Ho Rh Ho Rh Ho Rh Ho Rh Ho Rh Ho Rh Ho Rh", "substrate_atoms": 60, "positions_from_the_learned_potential_A": [[-1.83, 4.55, 7.23], [-3.38, 3.0, 6.87], [-3.34, 3.02, 9.16], [-1.79, 4.58, 9.41], [-1.84, 4.57, 11.62], [-3.4, 3.01, 11.41], [-3.2, 3.08, 13.63], [-1.75, 4.72, 13.85], [-1.81, 4.47, 15.99], [-3.43, 2.98, 15.86], [-3.31, 3.18, 18.1], [-1.74, 4.61, 18.15], [-1.83, 7.65, 7.23], [-3.38, 6.11, 6.87], [-3.34, 6.13, 9.16], [-1.79, 7.68, 9.41], [-1.84, 7.67, 11.62], [-3.4, 6.11, 11.41], [-3.33, 6.26, 13.62], [-1.65, 7.73, 13.84], [-1.9, 7.72, 15.98], [-3.27, 6.05, 15.86], [-3.46, 6.17, 18.1], [-1.77, 7.67, 18.14], [-4.93, 4.55, 7.23], [2.83, 6.11, 6.87], [2.87, 6.13, 9.16], [-4.89, 4.58, 9.41], [-4.95, 4.57, 11.62], [2.8, 6.11, 11.41], [2.9, 6.05, 13.62], [-4.87, 4.61, 13.86], [-4.88, 4.6, 16.08], [2.82, 6.24, 15.86], [3.0, 6.14, 18.1], [-4.88, 4.6, 18.34], [1.27, 4.55, 7.23], [-0.28, 3.0, 6.87], [-0.24, 3.02, 9.16], [1.31, 4.58, 9.41], [1.26, 4.57, 11.62], [-0.3, 3.01, 11.41], [-0.31, 3.05, 13.61], [1.25, 4.6, 13.87], [1.44, 4.57, 16.01], [-0.14, 3.1, 15.85], [-0.24, 2.92, 18.1], [1.33, 4.63, 18.17], [-1.83, 1.45, 7.23], [-0.28, 6.11, 6.87], [-0.24, 6.13, 9.16], [-1.79, 1.48, 9.41], [-1.84, 1.46, 11.62], [-0.3, 6.11, 11.41], [-0.19, 6.17, 13.6], [-1.74, 1.42, 13.86], [-1.76, 1.61, 16.02], [-0.22, 6.15, 16.04], [-0.22, 6.15, 18.38], [-1.81, 1.5, 18.17], [-3.33, 7.7, 31.53], [-4.11, 2.27, 30.0], [-3.33, 7.7, 28.25], [-4.11, 2.27, 26.58], [-3.33, 7.7, 24.93], [-4.16, 2.37, 23.26], [-3.33, 7.7, 21.62], [-1.06, 8.05, 20.21], [-4.88, 4.59, 31.53], [-2.56, 5.37, 30.0], [-4.88, 4.6, 28.25], [-2.55, 5.37, 26.58], [-4.88, 4.6, 24.93], [-2.66, 5.32, 23.26], [-4.88, 4.59, 21.05], [-2.13, 5.31, 20.21], [-0.23, 6.14, 31.53], [-1.0, 0.72, 30.0], [-0.22, 6.15, 28.25], [-1.0, 0.72, 26.58], [-0.23, 6.15, 24.93], [-0.91, 0.77, 23.26], [-0.23, 6.14, 21.98], [-1.42, 0.76, 20.22], [-1.78, 3.04, 31.53], [0.55, 3.82, 30.0], [-1.78, 3.05, 28.25], [0.55, 3.82, 26.58], [-1.78, 3.05, 24.93], [0.6, 3.72, 23.26], [-1.78, 3.04, 21.62], [0.6, 4.23, 20.22]], "relaxed_positions_A": [[-1.83, 4.55, 7.23], [-3.38, 3.0, 6.87], [-3.34, 3.02, 9.16], [-1.79, 4.58, 9.41], [-1.84, 4.57, 11.62], [-3.4, 3.01, 11.41], [-3.19, 3.06, 13.64], [-1.77, 4.74, 13.85], [-1.76, 4.43, 15.96], [-3.48, 3.0, 15.85], [-3.24, 3.15, 18.05], [-1.77, 4.65, 18.18], [-1.83, 7.65, 7.23], [-3.38, 6.11, 6.87], [-3.34, 6.13, 9.16], [-1.79, 7.68, 9.41], [-1.84, 7.67, 11.62], [-3.4, 6.11, 11.41], [-3.32, 6.27, 13.63], [-1.63, 7.73, 13.86], [-1.94, 7.67, 15.97], [-3.28, 5.99, 15.85], [-3.43, 6.23, 18.05], [-1.72, 7.7, 18.19], [-4.93, 4.55, 7.23], [2.83, 6.11, 6.87], [2.87, 6.13, 9.16], [-4.89, 4.58, 9.41], [-4.95, 4.57, 11.62], [2.8, 6.11, 11.41], [2.92, 6.03, 13.63], [-4.86, 4.6, 13.82], [-4.89, 4.59, 16.03], [2.83, 6.29, 15.85], [2.99, 6.06, 18.05], [-4.87, 4.59, 18.3], [1.27, 4.55, 7.23], [-0.28, 3.0, 6.87], [-0.24, 3.02, 9.16], [1.31, 4.58, 9.41], [1.26, 4.57, 11.62], [-0.3, 3.01, 11.41], [-0.33, 3.04, 13.63], [1.22, 4.57, 13.87], [1.5, 4.61, 15.99], [-0.08, 3.1, 15.85], [-0.31, 2.93, 18.05], [1.28, 4.59, 18.21], [-1.83, 1.45, 7.23], [-0.28, 6.11, 6.87], [-0.24, 6.13, 9.16], [-1.79, 1.48, 9.41], [-1.84, 1.46, 11.62], [-0.3, 6.11, 11.41], [-0.18, 6.18, 13.59], [-1.7, 1.38, 13.88], [-1.8, 1.66, 15.99], [-0.22, 6.15, 15.98], [-0.21, 6.15, 18.14], [-1.77, 1.44, 18.22], [-3.32, 7.69, 31.43], [-4.1, 2.26, 29.9], [-3.32, 7.69, 28.14], [-4.1, 2.26, 26.48], [-3.32, 7.69, 24.83], [-4.12, 2.32, 23.23], [-3.32, 7.69, 21.57], [-1.06, 8.07, 20.19], [-4.87, 4.58, 31.43], [-2.55, 5.36, 29.9], [-4.87, 4.59, 28.14], [-2.55, 5.36, 26.48], [-4.88, 4.59, 24.83], [-2.6, 5.34, 23.23], [-4.87, 4.59, 20.92], [-2.15, 5.3, 20.18], [-0.22, 6.13, 31.43], [-1.0, 0.7, 29.9], [-0.22, 6.14, 28.14], [-1.0, 0.71, 26.48], [-0.22, 6.14, 24.83], [-0.94, 0.73, 23.24], [-0.22, 6.14, 21.86], [-1.39, 0.77, 20.2], [-1.77, 3.03, 31.43], [0.55, 3.81, 29.9], [-1.77, 3.04, 28.14], [0.55, 3.81, 26.48], [-1.77, 3.04, 24.83], [0.58, 3.76, 23.23], [-1.77, 3.04, 21.57], [0.62, 4.21, 20.19]], "largest_force_eV_per_A": 0.077}, "run_times": ["structure search with the learned potential PET-MAD and D3 (92 atoms): 137 s on 16 vCPUs (AMD EPYC).", "r²SCAN+rVV10 relaxation of a slab in our DFT code, 5 runs (32 to 92 atoms): 24 to 432 s each on 16 vCPUs (AMD EPYC).", "r²SCAN+rVV10 single point of a slab in our DFT code (92 atoms): 1,582 s on 16 vCPUs (AMD EPYC).", "r²SCAN+rVV10 single point of a slab in our DFT code, 4 runs (32 to 92 atoms): 33 to 377 s each on 16 vCPUs (AMD EPYC)."]}